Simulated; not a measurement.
{"formula": "CePd2Sn3", "space_group": "Pbcm", "property": "magnetic ground state among collinear orders", "method": {"name": "r²SCAN", "program": "dft", "known_error": "On compounds of Ce, Yb and the actinides in our tests, it told rightly whether a magnet has a net moment or is an antiferromagnet in 29 of 41, and gave moments to 30 of 43 that have no magnetic order."}, "notes": ["The moments are spins alone, and a site's is that within a sphere whose radius is about 0.4 of its atom's shortest bond.", "The values with spin–orbit coupling rest on a further run, with no atom moved and the spins started along c. All the others leave it out. A small change in Ce's spin doesn't show that the coupling matters little.", "r²SCAN leaves the 4f electron of trivalent Ce at the Fermi level, which can make an insulator a metal. A partly filled 4f shell has several states in r²SCAN, and a calculation can end in one that is up to 0.1 eV per atom above the lowest.", "r²SCAN can give a metal moments that are too large, or that the real one lacks, and can choose the wrong order.", "The moment on Ce is the spin alone, without the orbital moment, which opposes the spin and is usually larger."], "caution": "Some of these results are doubtful; see the notes after them.", "values": {"magnetic_order": "antiferromagnetic", "kind_of_order_is_decided_in_this_method": false, "net_moment_μB_per_formula_unit": 0.0, "site_moments_μB": {"Ce": [1.04, -1.04]}, "with_spin_orbit": {"sizes_of_spin_moments_μB": {"Ce": 1.03}}, "without_it_on_the_same_k_points": {"sizes_of_spin_moments_μB": {"Ce": 1.04}}, "list_of_orders": [{"order": "the ground state's order (spins opposed in half of the Ce–Ce pairs at 4.31 Å, half at 6.41 Å, all at 6.43 Å and half at 8.86 Å)", "energy_meV_per_magnetic_atom": -0.7}, {"order": "spins opposed in all of the Ce–Ce pairs at 4.31 Å, all at 6.41 Å, none at 6.43 Å and none at 8.86 Å", "energy_meV_per_magnetic_atom": -0.6}, {"order": "parallel spins", "energy_meV_per_magnetic_atom": 0}, {"order": "spins opposed in none of the Ce–Ce pairs at 4.31 Å, none at 6.41 Å, none at 6.43 Å and all at 8.86 Å", "energy_meV_per_magnetic_atom": 0.2}]}, "structure": {"cell": {"a": 13.894, "b": 6.31, "c": 6.213}, "sites": [["Ce", "4d", 0.2015, 0.0131, 0.25], ["Pd", "4c", 0.4089, 0.25, 0], ["Pd", "4d", 0.1149, 0.5096, 0.25], ["Sn", "4c", 0.0024, 0.25, 0], ["Sn", "4d", 0.3044, 0.5137, 0.25], ["Sn", "4d", 0.4383, 0.8936, 0.25]], "relaxed_in": "r²SCAN", "starting_structure": "a calculated one from the Materials Project"}, "ground_state": {"method": "r²SCAN", "program": "dft", "energy_above_hull_meV_per_atom": 0}, "notes_on_the_results": {"notes": ["By their coarse meshes of k-points, the list's energies can be several meV off.", "The magnetic order is undecided, since the lowest states are too close to rank with confidence. One of them has a net moment of 1.1 μB per formula unit, and the values are for another. Spins are opposed in half of the Ce–Ce pairs at 4.31 Å and in half at 4.55 Å.", "This is the lowest state found from 16 collinear starts. The list's distances and energies, per Ce, are from rougher runs with fewer k-points, on the structure relaxed from parallel spins. With the two compared states relaxed and with the full k-points, this state lies 1.1 meV per Ce below parallel spins. The list leaves out further states, from +6.8 up."]}}